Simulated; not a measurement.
{"formula": "Cu2HgSnSe3S", "space_group": "Cm", "property": "point defect", "of": {"defect": "Se on S's site"}, "method": {"name": "r²SCAN supercell at one k-point, searched from several starting structures in PBEsol, corrected for its size, and set against HSE06's band edges", "program": "VASP 6.6.1, with our DFT code for the band edges and the permittivity, and pydefect 0.10.1 for the correction", "known_error": "This sort of defect wasn't checked systematically, but donors' levels deeper than 0.1 eV were 0.4 eV from measured ones on average, and anion vacancies' 0.6 eV; formation energies were 0.5 eV off for Schottky and Frenkel pairs, nearly all in halides, and a like calculation of neutral oxygen vacancies was 0.8 eV off; those tests had no host whose gap r²SCAN closes."}, "notes": ["Charges from +2 to −2 were calculated, in a supercell of 48 atoms whose images lie 10.8 Å apart. There, at one mean-value k-point, away from Γ, VASP relaxed 15 defect structures with PBEsol, and then, with r²SCAN, the best at each charge that the defect held. A relaxation stops, often at its first step in the second functional, once it is predicted to gain under 4 meV more in the first or 8 meV in the second, and that gain is counted. One that runs out of steps may have up to 50 meV left. The size correction (after Kumagai and Oba) uses a static permittivity of 16.1 to 18.6 by axis, from our DFT code's perturbation theory with r²SCAN. That functional gives this crystal next to no gap, so the permittivity is a rough one, from a coarse k-mesh that avoids the points of high symmetry.", "An electron that might trap itself beside it wasn't sought. Only the nearest neighbours are listed, so longer bonds may be left out.", "The remaining notes are on the crystal's structure and ground state.", "r²SCAN puts Cu's and Ag's filled d levels too high, so such a compound's gap is typically 0.6 to 1.1 eV too narrow, and can close."], "caution": "Some of these results are doubtful; see the notes after them.", "structure": {"cell": {"a": 8.185, "b": 8.199, "c": 6.979, "beta": 125.59}, "sites": [["Cu", "4b", 0, 0.2354, 0], ["Hg", "2a", 0.4898, 0, 0.4815], ["Sn", "2a", 0.9987, 0, 0.4839], ["Se", "2a", 0.611, 0, 0.1987], ["Se", "4b", 0.1371, 0.2431, 0.7715], ["S", "2a", 0.0982, 0, 0.2107]], "relaxed_in": "r²SCAN", "starting_structure": "a calculated one from the Open Quantum Materials Database"}, "values": {"host_band_gap_eV": 0.41, "stable_charges": [0], "transition_levels": [], "formation_energy_with_fermi_level_at_valence_band_top_eV": {"0": -0.11}, "formation_energy_with_fermi_level_in_mid_gap_eV": -0.11, "growth_for_these_energies": {"favours_the_defect": "most", "chemical_potentials_from_elements_at_0_K_eV": {"Se": -0.37, "S": -0.55}, "in_equilibrium_with": ["the phases into which the crystal would decompose, in its place", "solid HgSe from the Materials Project", "solid SnSe from the Materials Project", "solid Cu₃SnS₄ from Alexandria", "solid Cu₂HgSnSe₄ from the Materials Project"]}}, "ground_state": {"method": "r²SCAN", "program": "our DFT code", "energy_above_hull_meV_per_atom": 11, "magnetic_order": "none"}, "notes_on_the_results": {"notes": ["Its formation energy is below zero at every Fermi level, so either the crystal takes up this defect in bulk, or a competing phase that would limit it isn't listed.", "Aligned by the mean electrostatic potential, HSE06's valence-band top lies 0.53 eV below r²SCAN's, and its conduction-band bottom 0.12 eV below r²SCAN's, whose gap is 0.00 eV with the supercell's settings. Since its bands meet or nearly do, r²SCAN's edges needn't be the same states as HSE06's, so whatever rests on them is rough. Spin–orbit coupling is left out, and may narrow that gap by up to a few tenths of an eV. Unless it is said below, a deep level stays put while those edges move, so its depth changes by that edge's shift.", "The defect is neutral at every Fermi level, with no level in the gap.", "At a charge of 0, it has 2 Cu at 2.39 Å, 1 Sn at 2.58 Å and 1 Hg at 2.67 Å, where S had 2 Cu at 2.27 Å, 1 Sn at 2.47 Å and 1 Hg at 2.61 Å.", "These energies put the crystal 11 meV per atom above its competing phases of other formulas, which is within the functional's error, so it is taken as level with them, which narrows the chemical potentials' range or fixes them."]}, "run_times": {"this_property": ["Our DFT code, r²SCAN single point (8 atoms, 60 k-points): 9 s on 4 vCPUs (Intel Xeon 6975P-C).", "Our DFT code, HSE06 single point with band energies, 2 runs (8 atoms, 75 k-points): 86 s (bands at 5 k-points) and 2.2 min (bands at 3 k-points) on 16 vCPUs (AMD EPYC).", "Our DFT code, HSE06 single point (8 atoms, 75 k-points): 80 s on 16 vCPUs (AMD EPYC).", "Our DFT code, r²SCAN single point with band energies (8 atoms, 100 k-points, bands at 4 k-points): 17 s on 4 vCPUs (Intel Xeon 6975P-C).", "Our DFT code, r²SCAN DFPT permittivity and Born charges with their ground state (8 atoms, 45 k-points): 6.6 min on 4 vCPUs (AMD EPYC 9R45).", "Our DFT code, r²SCAN DFPT Γ-point phonons with their ground state (8 atoms, 45 k-points): 35 min on 4 vCPUs (AMD EPYC 9R45).", "pydefect, finite-size charge corrections, 12 runs: 2 to 3 s each on 4 vCPUs, summing to 32 s.", "Its runs, timed or not, include those on the perfect crystal, and any on an element, but not those behind its hull of competing phases."]}}